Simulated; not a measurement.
{"formula": "ScCrFe", "space_group": "C2/m", "property": "magnetocrystalline anisotropy and orbital moments", "method": {"name": "r²SCAN with spin–orbit coupling, in the projected form, by second variation, summed by tetrahedra, without the spins' canting", "program": "dft", "known_error": "On 20 ferromagnetic metals in our tests, given their measured structures and orders, it had the measured easy direction for 16 and the anisotropy constant within a factor of two for 10, but another order can reverse its sign. r²SCAN has no unique form for spins that can tilt. On 60 random magnets with small cells, in the DFT code but with smearing, older PAW data and coarser k-meshes, the spin–orbit part in its multicollinear form, which we trust less, differed from the projected form's by a median of 21%, and had the other sign for 6."}, "notes": ["The anisotropy field is 2K/M, the magnetic hardness is √(K/μ₀M²), and the bound on the energy product is for a coercivity as large as that field.", "The remaining notes are on the crystal's structure and ground state.", "r²SCAN puts the magnetic metals Cr, Fe and Co too low in energy beside many of their compounds, so one that has been made can seem unstable, most of all where that element is among its competing phases.", "A non-collinear magnetic order, of which none was calculated, may be lower.", "r²SCAN can give a metal moments that are too large, or that the real one lacks, and can choose the wrong order.", "r²SCAN's large moments on Cr made several metals' volumes over 5% too large in our tests."], "values": {"anisotropy_constant_MJ_per_m3": 0.49, "anisotropy_energy_meV_per_magnetic_atom": 0.072, "easy_axis": "[0.65 0 1]", "hard_axis": "[−0.38 0 1]", "direction_is_clear_of_the_k_point_error": true, "anisotropy_field_T": 3.0, "magnetic_hardness_parameter": 1.91, "bound_on_the_energy_product_kJ_per_m3": 33, "spin_magnetisation_T": 0.41, "orbital_moments_μB": {"spins along [0.65 0 1]": {"Sc": -0.001, "Cr2": -0.016, "Cr1": -0.015, "Fe": 0.049}, "spins along b": {"Sc": -0.007, "Cr2": -0.016, "Cr1": -0.013, "Fe": 0.043}}}, "structure": {"cell": {"a": 8.657, "b": 5.135, "c": 4.969, "beta": 120.78}, "sites": [["Sc", "4i", 0.375, 0, 0.6248], ["Cr", "2a", 0, 0, 0], ["Cr", "2c", 0, 0, 0.5], ["Fe", "4e", 0.25, 0.25, 0]], "relaxed_in": "r²SCAN", "starting_structure": "a calculated one from the Alexandria database"}, "ground_state": {"method": "r²SCAN", "program": "dft", "energy_above_hull_meV_per_atom": 126, "magnetic_order": "ferrimagnetic"}, "notes_on_the_results": {"notes": ["In the calculated order, spins are opposed in all of the Cr1–Cr2 pairs at 2.48 Å and in all of the Cr1–Fe pairs at 2.52 Å. An element's sites are numbered as they come in the structure. The real crystal's pattern can be another.", "Spin–orbit coupling is added to the collinear state by second variation. In r²SCAN the spin moments within atomic spheres are Sc −0.37, Cr2 2.71, Cr1 −2.76, Fe 2.46 μB. The magnetic atoms are taken to be those of Cr2, Cr1 and Fe.", "The easiest direction is [0.65 0 1]. Spins along b cost 0.072 meV per magnetic atom more, and along [−0.38 0 1], the hardest, 0.128. The barrier between the first two is K = 0.49 MJ/m³, to within about 0.01 from the k-points and how they are summed.", "In meV per magnetic atom, the energy along b less that along [0.65 0 1] is made of +0.077 from spin–orbit coupling in second variation with smearing, −0.001 from removing the smearing and −0.004 from the dipolar fields between the atoms (without a sample's shape). Half the change in each element's spin–orbit energy is Sc +0.003, Cr +0.015, Fe +0.059. That splits what two elements cause together equally between them, and would add up to the first part if second order were exact.", "Orbital moments are means over a site's atoms, projected on orthogonalised (Löwdin) atomic orbitals, in second variation, and positive where parallel to the atom's spin.", "The dipolar part is summed over the spin density of the run without spin–orbit coupling. It leaves out each atom's field on itself, taking an atom to be all the points that lie nearest to it. With touching spheres as the atoms, it would be −0.005 meV per magnetic atom, in place of −0.004.", "In its projected form, r²SCAN sees the spin density only along the direction that is being tested, so a tilt of the spins away from that direction has no exchange field. Symmetry lets the spins cant when they lie along some of these directions. The projected form leaves out the energy of that canting, which can exceed the whole anisotropy, and reverse its sign.", "The finest k-mesh has 3,584 points. The directions' energies are summed on it by tetrahedra, which have no smearing but converge more slowly with the k-mesh. The density, the spin and orbital moments and the elements' shares have a Gaussian smearing of 0.1 eV. The PAW data and the cutoff, of 561 eV, are the defaults of the DFT code.", "The anisotropy is for 0 K, and includes the dipolar energy. We haven't tested the orbital moments against measurements. The anisotropy belongs to the distorted crystal, and can be quite different in space group Imma, with which the relaxation began.", "The remaining notes are on the crystal's structure and ground state.", "The crystal's relaxation began in space group Imma with 6 atoms in the primitive cell, and didn't keep that symmetry."]}, "run_times": {"this_property": ["r²SCAN single point (6 atoms, 448 k-points, spin-polarised): 34 s on 4 vCPUs (Intel Xeon).", "NumPy and SciPy, dipolar sum over the spin density: 4 s on 4 vCPUs (Intel Xeon).", "r²SCAN single point with force-theorem magnetic anisotropy, continued from the converged state (6 atoms, 448 k-points, 3,584-point k-mesh for the non-self-consistent bands, spin-polarised): 5.3 min on 4 vCPUs (Intel Xeon).", "Together these used 24 vCPU-minutes."]}}